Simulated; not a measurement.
{"formula": "Mg2TeS", "space_group": "R3m", "property": "Pockels effect", "method": {"name": "r²SCAN perturbation theory for χ⁽²⁾, the Raman tensors and the Born charges, and r²SCAN+rVV10 finite displacements for the vibrations at Γ, in a clamped cell at 0 K and at low optical frequency", "program": "The DFT code for χ⁽²⁾, the Raman tensors and the refractive indices for the vibrations, the Born charges and the clamped permittivity for the crystal's structure, with our own scripts for combining those by Veithen, Gonze and Ghosez's formula", "known_error": "In our tests on ten bulk crystals with gaps over 1.5 eV in r²SCAN, a main entry was typically 16% from the measured one and 0.6 to 1.3 times it, but three or four times off against films of AlN and GaN, and other entries were rougher."}, "notes": ["r is in Voigt's notation, with x along a and z along c. Symmetry gives the entries that aren't listed, and all change sign in the inverted crystal.", "Each largest value is over all polarisations of the light and directions of the field. The field's sense, which isn't given, is the one that makes r positive, and its parts' signs follow that.", "A field E changes the refractive index n by −n³rE/2.", "The values leave out spin–orbit coupling.", "The remaining notes are on the crystal's structure and ground state.", "The gap in r²SCAN+rVV10 is typically 20 to 30% too narrow, by our tests.", "With spin–orbit coupling a gap in r²SCAN+rVV10 is usually too narrow, so it needn't be nearer the real one than the gap without."], "caution": "The crystal's structure or ground state is in some doubt; see the notes after the results.", "structure": {"cell": {"a": 4.26, "c": 21.056}, "sites": [["Mg", "3a", 0, 0, 0], ["Mg", "3a", 0, 0, 0.4805], ["Te", "3a", 0, 0, 0.6124], ["S", "3a", 0, 0, 0.1159]], "relaxed_in": "r²SCAN+rVV10", "starting_structure": "a calculated one from the Materials Project"}, "values": {"largest_r_pm_per_V": 0.82, "largest_n3r_pm_per_V": 7.9, "largest_n3r_over_the_permittivity_along_the_field_pm_per_V": 1.12, "of_the_largest_r": {"light_polarised": "at θ = 69° from z and φ = −30° from x", "field": "at θ = 27° from z and φ = −30° from x", "electrons_part_pm_per_V": 0.8, "ions_part_pm_per_V": 0.02, "clamped_permittivity_along_the_field": 7.06, "vibrations_that_give_most": [{"frequency_cm-1": 266, "part_pm_per_V": 0.8, "kinetic_energy": "83% on Mg and 15% on S"}, {"frequency_cm-1": 351, "part_pm_per_V": -0.29, "kinetic_energy": "71% on Mg and 29% on S"}, {"frequency_cm-1": 194, "part_pm_per_V": -0.23, "kinetic_energy": "40% on S, 37% on Te and 23% on Mg"}]}, "r_pm_per_V": {"r13": 0.77, "r33": 0.44, "r51": 0.36, "r22": 0.16}, "electrons_parts_pm_per_V": {"r13": 0.62, "r33": -1.0, "r51": 0.63, "r22": 0.6}, "ions_parts_pm_per_V": {"r13": 0.15, "r33": 1.44, "r51": -0.28, "r22": -0.44}, "refractive_indices_for_light_polarised": {"across c": 2.129, "along c": 2.109}}, "ground_state": {"method": "r²SCAN+rVV10", "program": "dft", "energy_above_hull_meV_per_atom": 97, "magnetic_order": "none"}, "notes_on_the_results": {"notes": ["The electrons' response keeps r²SCAN's own gap, which is about 2.1 eV on its k-mesh, though a mesh can miss the band edges. The cell is clamped, as above its acoustic resonances, so the part that a piezoelectric strain adds is left out.", "The product n³r is largest for about the same light and field as r.", "The ratio of n³r to the clamped permittivity along the field is largest for about the same light and field as r.", "The structure was relaxed with older ones. The vibrations and the Born charges have the older ones too.", "The remaining notes are on the crystal's structure and ground state.", "Another structure of this formula, one from Alexandria in space group I-42d, lies 42 meV per atom below the crystal."]}, "run_times": {"this_property": ["r²SCAN+rVV10 finite-difference Γ-point phonons with their ground state (4 atoms, 196 k-points): 13 s on 16 vCPUs (AMD EPYC).", "r²SCAN DFPT permittivity and Born charges with their ground state (4 atoms, 196 k-points, further k-points of its own for the field's response): 44 s on 4 vCPUs (AMD EPYC).", "r²SCAN DFPT Raman tensors and χ⁽²⁾ with their ground state (4 atoms, 6×6×6 k-mesh, further k-points of its own for the field's response): 1.7 min on 16 vCPUs (Intel Xeon).", "Together these used 33 vCPU-minutes."]}}